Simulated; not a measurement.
{"formula": "YbNi4As2", "space_group": "P4_2/mnm", "property": "Bader charges", "method": {"name": "r²SCAN, with Bader's analysis of the density", "program": "our DFT code", "known_error": "In our tests on over 100 crystals, our DFT code's and VASP's mean charges of an element differed by 0.01 e in the median, and by about 0.3 e at most, in perchlorates, where our DFT code's match a calculation with all the electrons."}, "notes": ["A Bader charge is not an oxidation state: in a salt it's usually smaller, and in an alloy it also counts how the atoms share the space.", "Our own script averages the atoms' charges, and gives any maximum of the density on a bond between two like atoms of a non-metal or metalloid to those atoms.", "Electrons between the atoms, as in an electride, count as an atom's unless the density has a maximum there.", "The values leave out spin–orbit coupling.", "The remaining notes are on the crystal's structure and ground state.", "r²SCAN binds trivalent Yb too weakly, by about 0.6 eV for each Yb atom beyond its usual error, and divalent YbCl₂ by 0.4, in our tests against measurement. It also puts Yb's filled 4f levels too high, which narrows the gap of a compound of divalent Yb or closes it."], "caution": "The crystal's structure or ground state is in some doubt; see the notes after the results.", "structure": {"cell": {"a": 7.212, "c": 3.699}, "sites": [["Yb", "2a", 0, 0, 0], ["Ni", "8i", 0.1549, 0.5859, 0], ["As", "4f", 0.2806, 0.2806, 0]], "relaxed_in": "r²SCAN", "starting_structure": "a calculated one from the Materials Project"}, "values": {"mean_charges_e": {"Yb": 1.45, "Ni": -0.03, "As": -0.66}, "mean_basin_volumes_Å3": {"Yb": 14.2, "Ni": 11.9, "As": 17.2}}, "ground_state": {"method": "r²SCAN", "program": "our DFT code", "energy_above_hull_meV_per_atom": 1, "magnetic_order": "none"}, "notes_on_the_results": {"notes": ["The remaining notes are on the crystal's structure and ground state.", "Spin–orbit coupling takes the ground state's density of states at the Fermi level from 0.89 to 1.15 per eV per atom. So large a change may come from a sharp peak, and is then unreliable."]}, "run_times": {"this_property": ["Our DFT code, r²SCAN single point with Bader charges (14 atoms, 448 k-points): 71 s on 4 vCPUs (AMD EPYC)."]}}